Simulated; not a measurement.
{"subject": "A step of wet etching: the Si–O bond of SiF₃–OTi(OH)₃, attacked in water by water, with 3 further water molecules", "context": "The cluster is a free molecule that stands for one site of a silicate of Ti, with no lattice to hold it. A metal starts with at most four neighbours here, fewer than it has in many solids, and so may react far more easily than its film. Its levels include its uptake of water, which is taken to be fast, so they aren't like for like with a nonmetal's. It can take up only the case's own few waters, which it shares with any second metal, so it may still have too few. The etchant is met in rinses and every aqueous bath. Clusters and etchants are crossed systematically, so this needn't be a workable etch, and one step's rate isn't a film's etch rate.", "cluster_smiles": "[OH][Ti]([OH])([OH])[O:2][Si:1](F)(F)F", "etchant_smiles": "[OH2:3]", "numbered_atoms": "1 is the centre, 2 leaves it, and 3 or an atom like it attacks. Protons on N, O, S and halogens are free to move, so the names are of the starting forms.", "total_charge": 0, "method": {"search": "A learned potential (OrbMol-v2), with a correction for the solvent that we fitted to DFT, searched at random for the complexes, intermediates and saddles, with protons passing directly or by way of the other molecules. It kept only paths on which the named etchant breaks the named bond, though a water may bind the centre too, and which leave the cluster's other bonds whole. So an attack by another of the molecules, on another bond or on a capping group may be faster. It also left out structures with a further bridge to a metal, which can be much lower. Most of that search ran on a quicker network that we taught to copy the potential, which then refined the lowest. A second search tried more of the waters on each metal, and other ways of sharing them and their protons, at the minima and saddles of the likelier paths, and a third did so again at those that then seemed to decide the barrier. DFT converged those that seemed clearly lower, and ωB97M-V chose among them. B3LYP-D4 binds each of a metal's ligands about 10 kJ/mol more weakly than ωB97M-V. That, and its liking for H₃O⁺, were then allowed for in choosing those forms, the paths and the side wells. All structures are closed shells, so no path by way of radicals, or of the solid's own electrons and holes, was searched.", "structures_and_vibrations": "B3LYP-D4 in PySCF, in a C-PCM continuum of water with SMD's radii (but at least 2 Å for metals), then converged the lowest candidates, followed each saddle downhill to both its ends by relaxations in short steps, and gave the vibrations, by differences of its forces. Its basis is def2-SVP on H to F, and def2-TZVP on heavier atoms without the main groups' f functions, with diffuse functions on N, chalcogens and halogens. Every structure, vibration and energy here is from DFT or beyond. ", "energies": "Final energies are single points by PySCF, in the def2-TZVPD basis with density fitting, in SMD's continuum of water at 25 °C, with SMD18's radii for Br and I and at least 2 Å for each metal. Elements past Kr have def2's scalar-relativistic core potentials, and there is no other relativity, no spin–orbit coupling and no counterpoise correction. The second continuum is C-PCM, with 1.2 times the van der Waals radii (1.32 Å for H, and at least 2.4 Å for metals) and no surface tensions. The values in a vacuum are on the same structures. There most ions with two or more negative charges don't bind their last electrons, which only the basis holds in. CCSD(T) is a composite estimate of its basis limit in a vacuum, with ωB97M-V's solvation energy added: Hartree–Fock in quadruple zeta, MP2's correlation extrapolated from triple and quadruple zeta (both by PySCF), and Psi4's DLPNO-CCSD(T) less its local MP2 in triple zeta, with its normal cut-offs, but for a tight one on pairs and looser ones on triples. The bases are jun-cc-pV(n+d)Z for H, B to F and Al to Cl, cc-pwCVnZ for the d block, and aug-cc-pwCVnZ less its highest diffuse shell for the heavier p block, with core potentials from Cu on. The d block's outer cores and the heavier p block's d shells are correlated, and other cores are frozen. On 14 small reactions of ours, the local approximation was 0.014 eV (0.6% of their mean size) from canonical CCSD(T) on average, and at most 0.04 eV (3%), and bound every complex a little too weakly.", "charges_and_bond_orders": "Charges, Wiberg's bond orders (both in intrinsic atomic orbitals) and frontier levels are ωB97M-V's in SMD. Atoms are numbered by their lines in that point's own structure, and angles are in degrees.", "free_energies": "A free energy adds to each method's energy the zero-point and thermal terms of a rigid rotor and harmonic oscillator, with Grimme's free-rotor entropy for soft modes, at 1 mol/L. Each state is the lowest arrangement that was found for it, with no symmetry number or entropy of conformers, so values are for one bond. Changes of conformer and of hydrogen bonds, the moves of protons away from an intermediate's centre or within the reactants' and products' complexes, and a metal's uptake of water are all taken to be fast.", "barriers_and_rates": "The barrier is the largest rise in free energy along the path, from the separate reactants, their complex, or any intermediate that is reached before that rise's top. B3LYP-D4, with estimated thermal terms, judges which minima off the path are so reached. But where such a minimum seemed deep enough to raise the barrier, and its way in lay within about 30 kJ/mol of that top, ωB97M-V at 25 °C settles it for all methods. Every method's barrier is along the path that is lowest by ωB97M-V, which needn't be its own lowest. Rates are Eyring's, with no tunnelling or recrossing. The continuum is that of pure water at 25 °C at every temperature, which is a rough stand-in for a hot or concentrated bath, and its own entropy is counted in the energy. Bringing molecules together costs a gas's entropy here, so a barrier from the separate reactants probably grows too fast with temperature, by roughly 15 kJ/mol in 100 K, and these rates give no reliable activation energy."}, "known_errors": "These calculations missed their check against measurements, in every method. On 31 measured rates of molecules in water, ωB97M-V's barriers are 13 kJ/mol (17%) off on average, which is over a hundredfold in rate. It orders 49 of 53 clearly different pairs of molecules' rates rightly, but its differences are about as far off as the measured ones are large. Against 19 etch rates of Si, Ge and their compounds, each taken as one site's barrier, it's 27 kJ/mol (30%) off, and orders only 16 of 21 clear pairs rightly, so it doesn't predict selectivities. Its 22 activation energies are 30 kJ/mol (51%) too low on average. No molecule tested an oxidation, fluoride's attack on Si, or any bond of Si or Ge but Si–O, and nothing tested HfO₂, ZrO₂, a low-k film or any III–V compound but AlN. For Si–O bonds, ωB97M-V's barriers are 13 kJ/mol (19%) too high on average for four methylsiloxanes with H₃O⁺ and OH⁻, but 30 (30%) too low against six etch rates of silica. In our own tests, three new searches in place of the one, with an earlier and less thorough way of following them up, moved 102 barriers by 4 kJ/mol (6%) on average, 13 of them by over 10, and by at most 26. Converging and vibrating the structures again in a triple-zeta basis on every atom moved 21 smaller cases' barriers by 1.2 kJ/mol (1.4%) on average, and by at most 4. The forces leave out the grid's response. Adding it, on a finer grid, moved 34 structures' free energies by 0.3 kJ/mol on average (0.4% of a typical barrier), and by at most 3.", "separate_reactants": {"about": "The zero of every level is the cluster alone at 1 mol/L, and the etchant together with its waters at 13.8 mol/L, which is pure water's 55.3 shared among such clusters, each in the continuum. Its metal has taken up no more water there, so the other levels include any that it then binds.", "cluster": {"centre": "Si6", "centre's_charge": 2.13, "centre's_neighbours": [{"atoms": "Si6–O5", "group": "O(Ti), which leaves", "length_ang": 1.567, "bond_order": 0.87, "charge": -0.95, "hydrogen_bonds_accepted": 0}, {"atoms": "Si6–F7", "group": "F", "length_ang": 1.591, "bond_order": 0.65, "charge": -0.57, "hydrogen_bonds_accepted": 0, "angle_from_the_leaving_atom": 113}, {"atoms": "Si6–F8", "group": "F", "length_ang": 1.591, "bond_order": 0.65, "charge": -0.57, "hydrogen_bonds_accepted": 0, "angle_from_the_leaving_atom": 113}, {"atoms": "Si6–F9", "group": "F", "length_ang": 1.591, "bond_order": 0.65, "charge": -0.57, "hydrogen_bonds_accepted": 0, "angle_from_the_leaving_atom": 113}], "highest_filled_eV": -11.841, "lowest_empty_eV": 0.513, "imaginary_modes_counted_as_real_per_cm": ["33i", "23i"]}, "etchant_with_its_waters": {"molecules": "4 H₂O", "highest_filled_eV": -11.552}}, "mechanism": "associative: the centre takes a new group, and the bond breaks afterwards", "lowest_path_found": [{"point": "the reactants' complex", "molecules": "SiTiH₇O₆F₃ + 2 H₂O", "free_energy_at_25_C_kJ_per_mol": {"ωB97M-V": -5.1, "PBE0-D3(BJ)": 7.0, "r²SCAN-D4": -8.8, "LC-ωPBE-D3(BJ)": 2.1, "ωB97M-V in C-PCM": -9.8}, "energy_without_thermal_terms_by_ωB97M-V_kJ_per_mol": -63.0, "centre": "Si6", "centre's_charge": 2.08, "centre's_neighbours": [{"atoms": "Si6–O5", "group": "O(Ti), which leaves", "length_ang": 1.562, "bond_order": 0.91, "charge": -0.98, "hydrogen_bonds_accepted": 0}, {"atoms": "Si6–F7", "group": "F", "length_ang": 1.596, "bond_order": 0.64, "charge": -0.58, "hydrogen_bonds_accepted": 0, "angle_from_the_leaving_atom": 115}, {"atoms": "Si6–F8", "group": "F", "length_ang": 1.599, "bond_order": 0.64, "charge": -0.58, "hydrogen_bonds_accepted": 0, "angle_from_the_leaving_atom": 114}, {"atoms": "Si6–F9", "group": "F", "length_ang": 1.597, "bond_order": 0.64, "charge": -0.58, "hydrogen_bonds_accepted": 0, "angle_from_the_leaving_atom": 113}], "imaginary_modes_counted_as_real_per_cm": ["14i"]}, {"point": "saddle 1", "what": "Between the two ends of its descents, Si6–O11 forms and H15 moves from O11 to O12.", "unstable_mode_per_cm": "577i", "that_mode_mostly_changes": ["O12–H15", "O11–H15"], "free_energy_at_25_C_kJ_per_mol": {"ωB97M-V": 26.4, "PBE0-D3(BJ)": 39.6, "r²SCAN-D4": 25.6, "LC-ωPBE-D3(BJ)": 24.6, "ωB97M-V in C-PCM": 33.2}, "energy_without_thermal_terms_by_ωB97M-V_kJ_per_mol": -40.3, "centre": "Si6", "centre's_charge": 2.01, "centre's_neighbours": [{"atoms": "Si6–O5", "group": "O(Ti), which leaves", "length_ang": 1.617, "bond_order": 0.79, "charge": -0.96, "hydrogen_bonds_accepted": 0}, {"atoms": "Si6–F7", "group": "F", "length_ang": 1.632, "bond_order": 0.59, "charge": -0.6, "hydrogen_bonds_accepted": 0, "angle_from_the_leaving_atom": 122}, {"atoms": "Si6–F8", "group": "F", "length_ang": 1.635, "bond_order": 0.59, "charge": -0.6, "hydrogen_bonds_accepted": 0, "angle_from_the_leaving_atom": 123}, {"atoms": "Si6–F9", "group": "F", "length_ang": 1.68, "bond_order": 0.54, "charge": -0.64, "hydrogen_bonds_accepted": 0, "angle_from_the_leaving_atom": 96}, {"atoms": "Si6–O11", "group": "OH₂", "length_ang": 1.892, "bond_order": 0.41, "charge": -0.75, "hydrogen_bonds_accepted": 1, "angle_from_the_leaving_atom": 89}], "other_changing_bonds": [{"atoms": "O11–H15", "length_ang": 1.158, "bond_order": 0.47}, {"atoms": "O12–H15", "length_ang": 1.264, "bond_order": 0.36}]}, {"point": "intermediate 1", "what": "an adduct", "molecules": "SiTiH₉O₇F₃ + H₂O", "free_energy_at_25_C_kJ_per_mol": {"ωB97M-V": -12.9, "PBE0-D3(BJ)": 1.4, "r²SCAN-D4": -15.2, "LC-ωPBE-D3(BJ)": -9.1, "ωB97M-V in C-PCM": -9.3}, "energy_without_thermal_terms_by_ωB97M-V_kJ_per_mol": -89.8, "centre": "Si6", "centre's_charge": 1.99, "centre's_neighbours": [{"atoms": "Si6–O5", "group": "O(Ti), which leaves", "length_ang": 1.654, "bond_order": 0.69, "charge": -0.83, "hydrogen_bonds_accepted": 0}, {"atoms": "Si6–F7", "group": "F", "length_ang": 1.7, "bond_order": 0.51, "charge": -0.65, "hydrogen_bonds_accepted": 0, "angle_from_the_leaving_atom": 92}, {"atoms": "Si6–F8", "group": "F", "length_ang": 1.638, "bond_order": 0.59, "charge": -0.6, "hydrogen_bonds_accepted": 0, "angle_from_the_leaving_atom": 118}, {"atoms": "Si6–F9", "group": "F", "length_ang": 1.737, "bond_order": 0.46, "charge": -0.62, "hydrogen_bonds_accepted": 1, "angle_from_the_leaving_atom": 91}, {"atoms": "Si6–O12", "group": "OH", "length_ang": 1.676, "bond_order": 0.68, "charge": -0.89, "hydrogen_bonds_accepted": 1, "angle_from_the_leaving_atom": 121}]}, {"point": "saddle 2", "what": "Between the two ends of its descents, H22 moves from O12 to O5.", "unstable_mode_per_cm": "578i", "that_mode_mostly_changes": ["O5–H22", "O12–H22"], "free_energy_at_25_C_kJ_per_mol": {"ωB97M-V": 34.2, "PBE0-D3(BJ)": 27.8, "r²SCAN-D4": 17.9, "LC-ωPBE-D3(BJ)": 28.5, "ωB97M-V in C-PCM": 41.9}, "energy_without_thermal_terms_by_ωB97M-V_kJ_per_mol": -25.0, "centre": "Si6", "centre's_charge": 2.01, "centre's_neighbours": [{"atoms": "Si6–O5", "group": "O(Ti), which leaves", "length_ang": 1.761, "bond_order": 0.53, "charge": -0.86, "hydrogen_bonds_accepted": 1}, {"atoms": "Si6–F7", "group": "F", "length_ang": 1.636, "bond_order": 0.59, "charge": -0.6, "hydrogen_bonds_accepted": 0, "angle_from_the_leaving_atom": 90}, {"atoms": "Si6–F8", "group": "F", "length_ang": 1.648, "bond_order": 0.57, "charge": -0.59, "hydrogen_bonds_accepted": 0, "angle_from_the_leaving_atom": 88}, {"atoms": "Si6–F9", "group": "F", "length_ang": 1.69, "bond_order": 0.53, "charge": -0.64, "hydrogen_bonds_accepted": 0, "angle_from_the_leaving_atom": 177}, {"atoms": "Si6–O11", "group": "OH", "length_ang": 1.669, "bond_order": 0.69, "charge": -0.88, "hydrogen_bonds_accepted": 1, "angle_from_the_leaving_atom": 90}], "other_changing_bonds": [{"atoms": "O5–H22", "length_ang": 1.248, "bond_order": 0.37}, {"atoms": "O12–H22", "length_ang": 1.171, "bond_order": 0.45}]}, {"point": "intermediate 2", "what": "an adduct", "molecules": "SiTiH₇O₆F₃ + 2 H₂O", "free_energy_at_25_C_kJ_per_mol": {"ωB97M-V": 14.0, "PBE0-D3(BJ)": 26.7, "r²SCAN-D4": 16.3, "LC-ωPBE-D3(BJ)": 10.9, "ωB97M-V in C-PCM": 21.7}, "energy_without_thermal_terms_by_ωB97M-V_kJ_per_mol": -58.5, "centre": "Si6", "centre's_charge": 2.01, "centre's_neighbours": [{"atoms": "Si6–O5", "group": "OH(Ti), which leaves", "length_ang": 1.762, "bond_order": 0.52, "charge": -0.84, "hydrogen_bonds_accepted": 0}, {"atoms": "Si6–F7", "group": "F", "length_ang": 1.654, "bond_order": 0.56, "charge": -0.59, "hydrogen_bonds_accepted": 0, "angle_from_the_leaving_atom": 85}, {"atoms": "Si6–F8", "group": "F", "length_ang": 1.684, "bond_order": 0.54, "charge": -0.64, "hydrogen_bonds_accepted": 0, "angle_from_the_leaving_atom": 174}, {"atoms": "Si6–F9", "group": "F", "length_ang": 1.634, "bond_order": 0.6, "charge": -0.6, "hydrogen_bonds_accepted": 0, "angle_from_the_leaving_atom": 91}, {"atoms": "Si6–O13", "group": "OH", "length_ang": 1.665, "bond_order": 0.7, "charge": -0.88, "hydrogen_bonds_accepted": 1, "angle_from_the_leaving_atom": 91}]}, {"point": "saddle 3", "what": "Between the two ends of its descents, Si6–O5 breaks.", "unstable_mode_per_cm": "26i", "that_mode_mostly_changes": ["O5–Si6"], "free_energy_at_25_C_kJ_per_mol": {"ωB97M-V": 38.2, "PBE0-D3(BJ)": 50.7, "r²SCAN-D4": 30.2, "LC-ωPBE-D3(BJ)": 47.4, "ωB97M-V in C-PCM": 38.7}, "energy_without_thermal_terms_by_ωB97M-V_kJ_per_mol": -23.4, "centre": "Si6", "centre's_charge": 2.09, "centre's_neighbours": [{"atoms": "Si6–O5", "group": "OH(Ti), which leaves", "length_ang": 2.635, "bond_order": 0.11, "charge": -0.77, "hydrogen_bonds_accepted": 0}, {"atoms": "Si6–F7", "group": "F", "length_ang": 1.607, "bond_order": 0.62, "charge": -0.59, "hydrogen_bonds_accepted": 0, "angle_from_the_leaving_atom": 175}, {"atoms": "Si6–F8", "group": "F", "length_ang": 1.592, "bond_order": 0.65, "charge": -0.57, "hydrogen_bonds_accepted": 0, "angle_from_the_leaving_atom": 76}, {"atoms": "Si6–F9", "group": "F", "length_ang": 1.593, "bond_order": 0.64, "charge": -0.57, "hydrogen_bonds_accepted": 0, "angle_from_the_leaving_atom": 75}, {"atoms": "Si6–O13", "group": "OH", "length_ang": 1.59, "bond_order": 0.84, "charge": -0.93, "hydrogen_bonds_accepted": 1, "angle_from_the_leaving_atom": 80}]}, {"point": "the products' complex", "molecules": "TiH₉O₆⁺ + SiH₂O₂F₃⁻", "free_energy_at_25_C_kJ_per_mol": {"ωB97M-V": -5.4, "PBE0-D3(BJ)": 10.1, "r²SCAN-D4": -7.7, "LC-ωPBE-D3(BJ)": -0.7, "ωB97M-V in C-PCM": 0.4}, "energy_without_thermal_terms_by_ωB97M-V_kJ_per_mol": -78.9, "centre": "Si6", "centre's_charge": 2.01, "centre's_neighbours": [{"atoms": "Si6–O5", "group": "OH₂(Ti), which leaves", "length_ang": 3.74, "bond_order": 0, "charge": -0.73, "hydrogen_bonds_accepted": 0}, {"atoms": "Si6–F7", "group": "F", "length_ang": 1.717, "bond_order": 0.47, "charge": -0.61, "hydrogen_bonds_accepted": 1}, {"atoms": "Si6–F8", "group": "F", "length_ang": 1.635, "bond_order": 0.6, "charge": -0.6, "hydrogen_bonds_accepted": 0}, {"atoms": "Si6–F9", "group": "F", "length_ang": 1.697, "bond_order": 0.52, "charge": -0.65, "hydrogen_bonds_accepted": 0}, {"atoms": "Si6–O11", "group": "OH", "length_ang": 1.674, "bond_order": 0.68, "charge": -0.88, "hydrogen_bonds_accepted": 1}, {"atoms": "Si6–O13", "group": "OH", "length_ang": 1.677, "bond_order": 0.68, "charge": -0.89, "hydrogen_bonds_accepted": 1}]}], "barrier": {"at_25_C_kJ_per_mol": {"ωB97M-V": 51.1, "PBE0-D3(BJ)": 50.7, "r²SCAN-D4": 45.4, "LC-ωPBE-D3(BJ)": 56.5, "ωB97M-V in C-PCM": 51.7}, "range_over_the_methods_kJ_per_mol": 11.1, "that_range_as_percent_of_ωB97M-V's_barrier": 22, "by_ωB97M-V_it_runs": "from intermediate 1 to saddle 3", "its_parts_by_ωB97M-V_kJ_per_mol": {"energy_in_a_vacuum": 11.1, "the_continuum": 55.3, "zero_point_energy": -10.8, "thermal_enthalpy": 2.3, "minus_T_times_entropy": -6.8}, "the_same_rise_by_the_structures'_B3LYP-D4_kJ_per_mol": 46.7}, "rates": [{"celsius": 25, "barrier_by_ωB97M-V_kJ_per_mol": 51.1, "log10_of_the_rate_per_second_in_pure_water": {"ωB97M-V": 3.8, "PBE0-D3(BJ)": 3.9, "r²SCAN-D4": 4.8, "LC-ωPBE-D3(BJ)": 2.9, "ωB97M-V in C-PCM": 3.7}}, {"celsius": 80, "barrier_by_ωB97M-V_kJ_per_mol": 50.3, "log10_of_the_rate_per_second_in_pure_water": {"ωB97M-V": 5.4, "PBE0-D3(BJ)": 3.9, "r²SCAN-D4": 6.3, "LC-ωPBE-D3(BJ)": 4.3, "ωB97M-V in C-PCM": 4.8}}, {"celsius": 160, "barrier_by_ωB97M-V_kJ_per_mol": 63.3, "log10_of_the_rate_per_second_in_pure_water": {"ωB97M-V": 5.3, "PBE0-D3(BJ)": 3.8, "r²SCAN-D4": 6.3, "LC-ωPBE-D3(BJ)": 4.2, "ωB97M-V in C-PCM": 4.4}}], "another_path": {"mechanism": "associative: the centre takes a new group, and the bond breaks afterwards", "points": ["the reactants' complex", "saddle 1", "intermediate 1", {"point": "saddle 4", "what": "Between the two ends of its descents, Si6–O5 breaks.", "unstable_mode_per_cm": "78i", "that_mode_mostly_changes": ["O5–Si6"], "free_energy_at_25_C_kJ_per_mol": {"ωB97M-V": 41.1, "PBE0-D3(BJ)": 57.9, "r²SCAN-D4": 40.8, "LC-ωPBE-D3(BJ)": 46.9, "ωB97M-V in C-PCM": 47.4}, "energy_without_thermal_terms_by_ωB97M-V_kJ_per_mol": -25.6, "centre": "Si6", "centre's_charge": 2.07, "centre's_neighbours": [{"atoms": "Si6–O5", "group": "O(Ti), which leaves", "length_ang": 2.604, "bond_order": 0.13, "charge": -0.69, "hydrogen_bonds_accepted": 0}, {"atoms": "Si6–F7", "group": "F", "length_ang": 1.614, "bond_order": 0.61, "charge": -0.6, "hydrogen_bonds_accepted": 0, "angle_from_the_leaving_atom": 173}, {"atoms": "Si6–F8", "group": "F", "length_ang": 1.596, "bond_order": 0.63, "charge": -0.58, "hydrogen_bonds_accepted": 0, "angle_from_the_leaving_atom": 76}, {"atoms": "Si6–F9", "group": "F", "length_ang": 1.596, "bond_order": 0.63, "charge": -0.58, "hydrogen_bonds_accepted": 0, "angle_from_the_leaving_atom": 76}, {"atoms": "Si6–O13", "group": "OH", "length_ang": 1.586, "bond_order": 0.87, "charge": -0.94, "hydrogen_bonds_accepted": 0, "angle_from_the_leaving_atom": 83}]}, "the products' complex"], "barrier_at_25_C_kJ_per_mol": {"ωB97M-V": 54.0, "PBE0-D3(BJ)": 57.9, "r²SCAN-D4": 56.0, "LC-ωPBE-D3(BJ)": 55.9, "ωB97M-V in C-PCM": 57.2}}, "net_reaction": {"about": "That bond's reaction with the neutral reagent, between separate molecules in the continuum with no explicit water, each at 1 mol/L but for water, which is pure. Against eight measured equilibria, ωB97M-V's net reactions are 28 kJ/mol (109%) too favourable for the four in which HF replaces a borate's OH, and 6 (47%) off on average for the rest.", "smiles": "O + [OH][Ti]([OH])([OH])[O][Si](F)(F)F >> O[Si](F)(F)F + [OH][Ti]([OH])([OH])[OH]", "free_energy_at_25_C_kJ_per_mol": {"ωB97M-V": 16.9, "PBE0-D3(BJ)": 17.5, "r²SCAN-D4": 14.9, "LC-ωPBE-D3(BJ)": 19.3, "CCSD(T)": 18.6, "ωB97M-V in C-PCM": 15.9}, "energy_without_thermal_terms_by_ωB97M-V_kJ_per_mol": 37.0}, "other_saddles_or_held_points": {"about": "These are the structures' own B3LYP-D4 energies, with no thermal terms, above the reactants' complex. None is on the paths above.", "list": [{"between": ["intermediate 1", "an adduct"], "is_a_saddle": true, "energy_kJ_per_mol": 8.2, "changing_bonds_ang": ["O–H 1.19", "O–H 1.23"]}, {"between": ["the reactants' complex", "an adduct"], "is_a_saddle": true, "energy_kJ_per_mol": 8.4, "changing_bonds_ang": ["Si–O 2.65"]}, {"between": ["intermediate 1", "an adduct"], "is_a_saddle": true, "energy_kJ_per_mol": 16.4, "changing_bonds_ang": ["Si–O 2.95"]}, {"between": ["intermediate 2", "an adduct"], "is_a_saddle": true, "energy_kJ_per_mol": 21.1, "changing_bonds_ang": ["Si–O 2.99"]}, {"between": ["an adduct", "an adduct"], "is_a_saddle": true, "energy_kJ_per_mol": 24.2, "changing_bonds_ang": ["O–H 1.16", "O–H 1.27"]}, {"between": ["the products' complex", "an adduct"], "is_a_saddle": true, "energy_kJ_per_mol": 32.1, "changing_bonds_ang": ["O–Si 2.56"]}, {"between": ["the products' complex", "a side reaction's product"], "is_a_saddle": true, "energy_kJ_per_mol": 32.5, "changing_bonds_ang": ["Ti–F 3.39", "O–Si 2.55"]}, {"between": ["the products' complex", "an adduct"], "is_a_saddle": true, "energy_kJ_per_mol": 32.9, "changing_bonds_ang": ["O–Si 2.33"]}, {"between": ["an adduct", "an adduct"], "is_a_saddle": true, "energy_kJ_per_mol": 34.6, "changing_bonds_ang": ["O–H 1.13", "O–H 1.29"]}]}, "starts_in_the_search": 9300, "doubts": ["Some of these results are doubtful; see the notes after them."], "series": ["SiF₃ bound to a metal through O, in which what changes is the group that leaves", "SiF₃–OTi(OH)₃ with each etchant"], "structures_ang": {"the separate cluster": ["O 0.772 2.163 -0.093", "Ti 0.915 0.381 -0.289", "O 1.230 -0.033 -2.012", "O 2.234 -0.257 0.756", "O -0.693 -0.412 0.230", "Si -2.102 -0.940 0.669", "F -2.345 -2.458 0.258", "F -3.302 -0.117 0.026", "F -2.325 -0.876 2.243", "H 1.298 2.731 0.494", "H 1.310 0.589 -2.754", "H 3.007 -0.771 0.471"], "the reactants' complex": ["O -0.180 -2.523 0.689", "Ti 0.914 -0.916 -0.557", "O 0.769 0.009 1.438", "O 0.726 -2.061 -1.991", "O -0.900 -0.216 -0.647", "Si -2.383 -0.298 -0.162", "F -2.581 -0.492 1.410", "F -3.209 -1.497 -0.822", "F -3.224 1.010 -0.526", "O 1.591 0.631 -1.354", "O 2.467 -1.637 0.093", "O -0.692 2.221 1.392", "O 0.181 2.946 -1.079", "H -0.111 -2.344 1.640", "H 1.614 0.178 1.881", "H -0.040 -1.986 -2.582", "H 0.699 2.117 -1.247", "H 2.552 0.751 -1.415", "H -0.522 2.943 -1.746", "H 0.187 -3.414 0.569", "H -0.430 2.578 0.504", "H 0.243 0.861 1.483", "H 2.774 -1.769 1.002", "H -0.446 2.907 2.030"], "saddle 1": ["O -2.723 1.014 -0.266", "Ti -1.098 0.889 -0.030", "O 1.310 1.287 0.594", "O -1.016 2.539 1.373", "O -0.471 -0.422 -1.231", "Si -0.100 -1.966 -1.536", "F 1.444 -2.474 -1.683", "F -1.213 -3.163 -1.500", "F -0.246 -1.844 -3.205", "O 2.550 -1.095 1.121", "O 0.110 -2.242 0.324", "O -0.950 -0.405 1.469", "O -0.429 2.427 -1.451", "H -0.120 2.875 1.542", "H -0.437 -1.441 0.957", "H -1.592 3.309 1.243", "H 2.695 -1.225 2.071", "H 1.773 -1.654 0.902", "H -0.074 -3.131 0.664", "H 1.785 1.681 -0.153", "H -1.763 -0.630 1.945", "H 1.798 0.450 0.801", "H -1.061 3.143 -1.630", "H -0.171 2.077 -2.320"], "intermediate 1": ["O 0.412 -2.862 -0.612", "Ti 0.661 -1.042 -0.721", "O 2.729 -1.431 -0.074", "O 1.256 -0.892 -2.441", "O -1.022 -0.428 -0.855", "Si -2.425 0.289 -0.349", "F -2.888 0.673 -1.938", "F -3.756 -0.654 -0.200", "F -2.059 -0.079 1.309", "O 1.437 0.939 -0.305", "O 0.415 -0.946 1.445", "O -2.455 1.903 0.101", "O -0.014 2.570 1.181", "H 0.018 -3.267 0.177", "H 2.860 -2.204 0.499", "H 2.164 -1.114 -2.701", "H 1.645 1.445 -1.107", "H 0.899 1.551 0.285", "H 3.179 -0.688 0.360", "H -0.486 -0.582 1.622", "H -2.669 2.506 -0.627", "H -0.006 2.325 2.119", "H 1.044 -0.411 1.955", "H -0.938 2.400 0.877"], "saddle 2": ["O 1.680 0.798 -1.363", "Ti 0.295 1.738 -0.718", "O 0.750 2.594 0.816", "O -0.297 3.012 -1.875", "O -0.980 0.470 -0.203", "Si -1.849 -0.667 -1.230", "F -3.260 -0.237 -0.520", "F -1.315 0.186 -2.535", "F -2.694 -1.691 -2.276", "O 1.710 -1.596 -0.127", "O -0.959 -1.930 -0.601", "O -0.953 -0.015 2.164", "O 1.537 -0.635 2.422", "H 1.843 -0.110 -0.986", "H 1.403 2.253 1.448", "H -0.379 2.885 -2.834", "H 2.231 -2.374 -0.377", "H 1.714 -1.003 1.519", "H 0.763 -1.823 -0.304", "H -1.193 -2.803 -0.952", "H -1.170 0.786 2.671", "H -1.003 0.238 1.022", "H 2.096 0.155 2.491", "H 0.031 -0.230 2.347"], "intermediate 2": ["O 0.445 -0.670 2.079", "Ti 1.035 1.038 1.013", "O 1.864 2.233 -0.577", "O 2.766 0.896 1.690", "O -0.125 0.368 -0.509", "Si 0.410 -0.836 -1.678", "F 1.831 -0.834 -0.832", "F 1.070 -1.978 -2.725", "F 0.244 0.225 -2.909", "O -1.823 -1.693 1.273", "O -2.651 1.150 -0.518", "O 0.172 2.170 1.829", "O -0.885 -1.810 -1.296", "H 1.100 -1.383 2.143", "H 2.517 2.906 -0.322", "H 1.234 2.674 -1.171", "H -0.435 -1.097 1.825", "H -2.017 -2.580 1.614", "H -3.141 0.498 0.008", "H 3.040 1.413 2.463", "H -1.078 0.669 -0.550", "H -3.061 1.112 -1.397", "H -0.928 -2.652 -1.774", "H -1.585 -1.820 0.323"], "saddle 3": ["O -0.629 0.898 -0.936", "Ti -1.197 0.245 0.777", "O -1.998 -0.926 1.954", "O -3.189 -0.180 -0.474", "O 0.522 0.409 1.459", "Si 2.783 1.231 0.384", "F 4.224 1.707 -0.146", "F 2.429 2.366 1.442", "F 3.162 -0.116 1.147", "O -1.974 1.779 1.440", "O 1.590 -1.601 -1.847", "O -0.621 -1.767 -0.270", "O 1.892 1.114 -0.927", "H 0.859 1.056 -0.916", "H -3.598 -1.029 -0.241", "H -2.293 -1.834 1.789", "H -0.856 0.455 -1.767", "H -0.452 -2.485 0.359", "H 1.837 -0.663 -1.730", "H -3.079 -0.207 -1.438", "H 0.674 0.308 2.412", "H 0.180 -1.725 -0.856", "H 1.395 -1.695 -2.792", "H -1.661 2.658 1.173"], "the products' complex": ["O -0.132 -1.860 0.604", "Ti -1.005 -1.229 -1.287", "O -2.577 -2.077 -0.964", "O 0.792 -0.013 -1.257", "O -1.725 0.297 0.095", "Si 1.269 1.483 1.997", "F 0.488 0.003 2.382", "F 1.670 1.636 3.574", "F 2.047 2.952 1.659", "O -0.067 -2.603 -2.052", "O -0.204 2.051 1.440", "O -1.478 -0.226 -2.751", "O 2.264 0.631 0.950", "H 0.657 -2.416 0.508", "H -3.188 -1.947 -0.221", "H -0.831 0.166 -3.359", "H 0.089 -1.183 1.288", "H 0.785 -2.476 -2.498", "H -0.182 2.950 1.078", "H 1.346 0.109 -0.445", "H -1.157 0.979 0.545", "H -2.541 0.743 -0.178", "H 0.713 0.866 -1.661", "H 2.969 1.165 0.553"], "saddle 4": ["O -2.009 -0.119 -0.876", "Ti -0.489 -0.994 -0.064", "O 0.697 0.563 -1.182", "O 1.551 -1.713 0.206", "O -0.563 -0.178 1.383", "Si -1.423 2.239 1.829", "F -1.852 3.733 2.265", "F 0.165 2.393 1.789", "F -1.868 1.421 3.125", "O -1.147 -2.725 0.276", "O 2.974 0.610 0.334", "O -0.067 -2.009 -2.263", "O -2.208 2.008 0.471", "H -2.127 -0.133 -1.837", "H 2.221 -0.996 0.323", "H 1.880 -2.283 -0.507", "H -0.761 -2.633 -2.528", "H -1.377 -2.967 1.185", "H 1.538 0.795 -0.725", "H 2.949 1.082 1.182", "H 0.202 1.391 -1.280", "H -0.010 -1.370 -2.991", "H 3.876 0.727 -0.003", "H -2.153 1.159 -0.112"]}, "notes_on_the_results": {"doubts": ["For saddle 3: the surface is so flat that the vibrations don't confirm it as a saddle."]}, "run_times": ["search by a learned potential (OrbMol-v2) plus a model of solvation (24 atoms): 632 s on 32 vCPUs (Intel Xeon).", "convergence of saddles, with the descents to their ends, by B3LYP-D4 in C-PCM water, in PySCF, 22 runs (24 atoms): 85 to 3,476 s each on 8 vCPUs (AMD EPYC, Intel Xeon).", "relaxation of the lowest candidates by B3LYP-D4 in C-PCM water, in PySCF, 8 runs (12 to 24 atoms): 142 to 597 s each on 8 vCPUs (AMD EPYC, Intel Xeon).", "search by a learned potential (OrbMol-v2) plus a model of solvation, 5 runs (12 to 24 atoms): 101 to 2,984 s each on 16 vCPUs (AMD EPYC, Intel Xeon).", "vibrations by B3LYP-D4 in C-PCM water, in PySCF, 11 runs (12 to 24 atoms): 133 to 2,153 s each on 16 vCPUs (AMD EPYC, Intel Xeon).", "def2-TZVPD single points in PySCF, in four functionals in SMD water, and in ωB97M-V also in C-PCM and a vacuum, 14 runs (24 atoms): 575 to 1,052 s each on 8 vCPUs (AMD EPYC, Intel Xeon).", "relaxation of the lowest candidates by B3LYP-D4 in C-PCM water, in PySCF, 4 runs (3 to 12 atoms): 16 to 163 s each on 4 vCPUs (AMD EPYC).", "vibrations by B3LYP-D4 in C-PCM water, in PySCF, 4 runs (3 to 12 atoms): 7 to 235 s each on 4 vCPUs (AMD EPYC, Intel Xeon).", "search by a learned potential (OrbMol-v2) plus a model of solvation, 3 runs (3 to 9 atoms): 10 to 205 s each on 4 vCPUs (AMD EPYC, Intel Xeon).", "def2-TZVPD single points in PySCF, in four functionals in SMD water, and in ωB97M-V also in C-PCM and a vacuum, 5 runs (3 to 12 atoms): 18 to 299 s each on 4 vCPUs (AMD EPYC)."]}